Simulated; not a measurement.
{"formula": "Rb3BS3", "space_group": "P2_1/c", "property": "large polarons", "method": {"name": "r²SCAN+rVV10, by Fröhlich's model and Feynman's solution of it, from the band masses, the Born charges and the vibrations at Γ, with the response to a field in r²SCAN", "program": "dft", "known_error": "In our tests on six simple semiconductors and halides, the electrons' coupling lay within 20% of the value that follows from measurements in five (listed by Devreese, arXiv:cond-mat/0004497) and was half of it in CuCl (whose measured phonon we took from memory), and holes, edges of d or f bands and compounds of Pb, Bi or Po weren't tested."}, "notes": ["Masses are in electron masses, at the polar phonons' energy from each band edge, and α is the Fröhlich coupling. The model leaves out short-range forces, which can trap a carrier whatever its α.", "Here k is in the reciprocal vectors of the cell that is given.", "The remaining notes are on the crystal's structure and ground state.", "The gap in r²SCAN+rVV10 is typically 20 to 30% too narrow, by our tests."], "caution": "The crystal's structure or ground state is in some doubt; see the notes after the results.", "structure": {"cell": {"a": 10.107, "b": 6.345, "c": 13.029, "beta": 103.33}, "sites": [["Rb", "4e", 0.0364, 0.222, 0.3588], ["Rb", "4e", 0.2574, 0.6494, 0.4931], ["Rb", "4e", 0.4009, 0.0619, 0.2996], ["B", "4e", 0.2331, 0.1199, 0.6274], ["S", "4e", 0.0827, 0.2136, 0.1179], ["S", "4e", 0.2814, 0.5735, 0.2349], ["S", "4e", 0.3409, 0.1536, 0.5334]], "relaxed_in": "r²SCAN+rVV10", "starting_structure": "a measured one from the Crystallography Open Database"}, "values": {"electron_frohlich_coupling": 9.22, "electron_polaron_binding_meV": null, "electron_polaron_mass_m_e": null, "hole_frohlich_coupling": 8.93, "hole_polaron_binding_meV": null, "hole_polaron_mass_m_e": null, "mean_longitudinal_polar_phonon_meV": 23}, "ground_state": {"method": "r²SCAN+rVV10", "program": "dft", "energy_above_hull_meV_per_atom": 0, "magnetic_order": "none"}, "notes_on_the_results": {"notes": ["ε∞ is 3.19 and ε₀ is 6.56, and 1/ε∞ − 1/ε₀, as a mean over directions, is 0.161. The longitudinal polar modes that screen most lie between 14 and 99 meV. One mean stands for them only roughly.", "Electrons, at the zone-boundary point k = (0.5, 0.5, −0.5): the conductivity mass is 3.2, and α uses ⟨√m⟩² = 5.0, over 2 bands. Summed over the polar modes, α is 9.22, and with a mean phonon of 23 meV the length √(ħ/2mω) is 5.8 Å. The polaron is bound by 268 meV, and its mass is 360. With the band's anisotropy, the coupling adds to the polaron's mass, to first order, as α = 11.63 would in a round band. The bands' mixing, which is left out, would make the polaron heavier. By direction and band, the masses run from about 0.92 to 41 or more, so one mass stands for them only roughly. The polaron's binding and mass count as no value, since so strongly coupled a carrier may well trap itself and hop, which a large polaron's model doesn't describe. The conductivity mass and the polaron's mass are unsure, since they depend on how the band is interpolated and averaged between the calculated directions.", "Holes, at a point near k = (0.18, 0.02, −0.23): the conductivity mass is 5.1, and α uses ⟨√m⟩² = 4.7. Summed over the polar modes, α is 8.93, and with a mean phonon of 23 meV the length √(ħ/2mω) is 6.0 Å. The polaron is bound by 256 meV, and its mass is 360. With the band's anisotropy, the coupling adds to the polaron's mass, to first order, as α = 9.92 would in a round band. By direction and band, the masses run from about 2.5 to 9.1 or more, so one mass stands for them only roughly. The polaron's binding and mass count as no value, since so strongly coupled a carrier may well trap itself and hop, which a large polaron's model doesn't describe. At 0.54 Å⁻¹ from this edge the band is still within 0.04 eV of it, where even the heaviest fitted mass would put it 0.12 eV away. So the band is flatter along that way than the model takes it to be, or has another valley there, and these carriers' values are rough.", "Each band within 0.12 eV of an edge is calculated out to 0.4 Å⁻¹ from it, and interpolated smoothly between the calculated directions. The conductivity mass is from the carriers' mean squared speed in those bands, by Boltzmann's weights. Their kT is set to two fifths of the phonons' energy, so that a parabolic band's current would be carried at that energy.", "For the coupling and the range of masses, a band is taken as a parabola in each direction, which understates α and the polaron's mass where it flattens further out. Where it doesn't reach the phonons' energy, the parabola is fitted where it comes nearest to that, and is rough. In the coupling, a split-off band counts by its Boltzmann factor at 300 K, or is left out if it's over 0.04 eV away and flat in some direction. A polaron's mass is the conductivity mass times the factor that Feynman's whole solution gives for the ellipsoid that best fits its band.", "The remaining notes are on the crystal's structure and ground state.", "Learned potentials relaxed some other structures of this formula and put them higher, and DFT didn't calculate them, so one may still be lower."]}, "run_times": {"this_property": ["r²SCAN+rVV10 finite-difference Γ-point phonons with their ground state (28 atoms, 12 k-points): 3.5 min on 16 vCPUs (AMD EPYC).", "r²SCAN DFPT permittivity and Born charges with their ground state (28 atoms, 12 k-points, further k-points of its own for the field's response): 26 s on 16 vCPUs (AMD EPYC).", "r²SCAN+rVV10 single point with band energies, 3 runs (28 atoms, 12 k-points): from 5 s (bands at 1 k-point) to 64 s (bands at 393 k-points) on 16 vCPUs (AMD EPYC), summing to 1.7 min.", "Together these used 89 vCPU-minutes."]}}